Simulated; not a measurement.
{"formula": "Y8CN3S4", "space_group": "R-3m", "property": "plasma frequency and Fermi velocity", "method": {"name": "r²SCAN", "program": "The DFT code and BoltzTraP2 26.3.1", "known_error": "In our tests on 28 metals, its plasma frequencies missed the measured ones by 13% in the median and were mostly too high, most of all in the magnets Fe and FeSn, at 1.7 and 2.6 times the measured."}, "notes": ["BoltzTraP2 interpolated the bands from 231 irreducible k-points. The sums over the Fermi surface are at 300 K, without spin–orbit coupling. The plasma frequency is Drude's, unscreened. All electrons are taken to have one mean free path λ, which isn't calculated. Correlations that make electrons heavier are left out."], "structure": {"cell": {"a": 7.292, "c": 18.774}, "sites": [["Y", "6c", 0, 0, 0.2635], ["Y", "18h", 0.1665, 0.8335, 0.0704], ["C", "3a", 0, 0, 0], ["N", "9e", 0.5, 0, 0], ["S", "3b", 0, 0, 0.5], ["S", "9d", 0.5, 0, 0.5]], "relaxed_in": "r²SCAN", "starting_structure": "a calculated one from the Alexandria database"}, "values": {"plasma_frequency_eV": 4.37, "rms_fermi_velocity_1e5_m_per_s": 6.86, "resistivity_times_mean_free_path_1e-16_ohm_m2": 18.4, "lowest_plasma_frequency_eV": 3.74, "highest_plasma_frequency_eV": 4.66, "resistivity_times_mean_free_path_along_best_axis_1e-16_ohm_m2": 16.4, "resistivity_times_mean_free_path_along_worst_axis_1e-16_ohm_m2": 24.4}, "ground_state": {"method": "r²SCAN", "program": "dft", "energy_above_hull_meV_per_atom": 15, "magnetic_order": "none"}, "notes_on_the_results": {"notes": ["The plasma frequency is 4.66 eV in the ab plane and 3.74 along c, with a root mean square of 4.37. On their own k-mesh, these sums have 0.28 states per eV and atom at the Fermi level.", "The resistivity times λ is 16.4 × 10⁻¹⁶ Ω m² in the ab plane and 24.4 along c, with a harmonic mean of 18.4."]}, "run_times": {"this_property": ["r²SCAN single point with band energies, 5 runs (16 atoms, 196 k-points): from 7 s (bands at 40 k-points) to 25 s (bands at 320 k-points) on 16 vCPUs (AMD EPYC), summing to 86 s.", "BoltzTraP2, band interpolation and Boltzmann transport, 3 runs (16 atoms, 4 bands): from 4 s (40 irreducible k-points) to 4 s (231 irreducible k-points) on 4 vCPUs (Intel Xeon), summing to 12 s.", "Together these used 24 vCPU-minutes."]}}